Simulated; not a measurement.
{"formula": "GaSiTe3", "space_group": "P-31m", "property": "effective masses", "method": {"name": "r²SCAN+rVV10 without spin–orbit coupling or phonons, as the bare bands' conductivity masses, averaged over each edge's carriers at 300 K", "program": "The DFT code and BoltzTraP2 26.3.1", "known_error": "In our tests against HSE06 with spin–orbit coupling, r²SCAN's mean masses were 8% off for the electrons of 12 semiconductors and 13% off for the holes of nine, which were mostly too light."}, "notes": ["A carrier's mass is the harmonic mean over directions.", "The distance to the next band is the least at one k-point, among the states within 0.1 eV of the edge.", "Spin–orbit coupling on its heavy atoms can change the masses markedly.", "Coordinates of k are in the reciprocal axes of the conventional cell.", "The remaining notes are on the crystal's structure and ground state.", "The ground state's two gaps alone don't show whether spin–orbit coupling has inverted the bands.", "With spin–orbit coupling a gap in r²SCAN+rVV10 is usually too narrow, unless the bands are inverted, so it needn't be nearer the real one than the gap without."], "caution": "The crystal's structure or ground state is in some doubt; see the notes after the results.", "values": {"electron_mass_mₑ": 0.34, "electron_masses_by_direction_mₑ": {"in the ab plane": 0.33, "along c": 0.36}, "electron_density_of_states_mass_mₑ": 0.93, "effective_density_of_conduction_states_at_300_K_per_cm3": 2.3e+19, "conduction_bottom_at": "near k = (0.64, −0.28, 0.31)", "distance_to_the_next_conduction_band_eV": 0.0, "hole_mass_mₑ": 0.47, "hole_masses_by_direction_mₑ": {"in the ab plane": 0.36, "along c": 1.2}, "hole_density_of_states_mass_mₑ": 0.92, "effective_density_of_valence_states_at_300_K_per_cm3": 2.2e+19, "valence_top_at": "near k = (0.34, 0.31, 0.01)", "distance_to_the_next_valence_band_eV": 0.0}, "structure": {"cell": {"a": 6.887, "c": 7.111}, "sites": [["Ga", "2c", "1/3", "2/3", 0], ["Si", "2e", 0, 0, 0.1615], ["Te", "6k", 0.3515, 0, 0.2524]], "relaxed_in": "r²SCAN+rVV10", "starting_structure": "a calculated one from the Alexandria database"}, "ground_state": {"method": "r²SCAN+rVV10", "program": "dft", "energy_above_hull_meV_per_atom": 51, "magnetic_order": "none"}, "notes_on_the_results": {"notes": ["The remaining notes are on the crystal's structure and ground state.", "In r²SCAN+rVV10, a gap as narrow as this crystal's is often half the real one, or less."]}, "run_times": {"this_property": ["r²SCAN+rVV10 single point with band energies, 2 runs (10 atoms, 96 k-points): 8 s (bands at 2 k-points) and 16 s (bands at 34 k-points) on 4 vCPUs (AMD EPYC).", "r²SCAN+rVV10 single point with band energies, 5 runs (10 atoms, 96 k-points): from 13 s (bands at 233 k-points) to 25 s (bands at 187 k-points) on 16 vCPUs (AMD EPYC), summing to 95 s.", "BoltzTraP2, band interpolation and Boltzmann transport (10 atoms, 6 bands, 652 irreducible k-points): 22 s on 4 vCPUs (Intel Xeon).", "Together these used 28 vCPU-minutes."]}}